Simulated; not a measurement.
{"formula": "YPtGa", "space_group": "Pnma", "property": "Raman spectrum", "method": {"name": "harmonic modes at Γ, from force constants by perturbation theory in r²SCAN", "program": "The DFT code, with our own scripts for the modes and their symmetries", "known_error": "In our tests on 8 metals, half of 23 measured Raman lines were met within 2.1%, but three were 13 to 15% off."}, "notes": ["The lines' areas aren't calculated.", "The k-points can move a metal's low modes far: in our tests a denser mesh raised one by half in one metal, and made a large imaginary one real in another.", "The values leave out spin–orbit coupling."], "caution": "Some of these results are doubtful; see the notes after them.", "structure": {"cell": {"a": 6.942, "b": 4.419, "c": 7.605}, "sites": [["Y", "4c", 0.0126, 0.25, 0.2008], ["Pt", "4c", 0.281, 0.25, 0.9052], ["Ga", "4c", 0.1761, 0.25, 0.5777]], "relaxed_in": "r²SCAN", "starting_structure": "a calculated one from the Materials Project"}, "values": {"lines_allowed_by_symmetry": 18, "strongest_line_cm-1": null, "strongest_line_percent_of_area": null, "strongest_line_efficiency_1e-9_per_cm_per_sr": null, "total_efficiency_1e-9_per_cm_per_sr": null, "lines": [{"frequency_cm-1": 54, "symmetry": "Ag", "kinetic_energy_and_motion": "Pt 65%, Ga 25%"}, {"frequency_cm-1": 75, "symmetry": "B3g", "kinetic_energy_and_motion": "Pt 84%, Ga 16%"}, {"frequency_cm-1": 76, "symmetry": "Ag", "kinetic_energy_and_motion": "Pt 97%"}, {"frequency_cm-1": 82, "symmetry": "B1g", "kinetic_energy_and_motion": "Pt 79%, Ga 16%"}, {"frequency_cm-1": 99, "symmetry": "B2g", "kinetic_energy_and_motion": "Pt 95%"}, {"frequency_cm-1": 103, "symmetry": "Ag", "kinetic_energy_and_motion": "Ga 45%, Y 33%, Pt 23%"}, {"frequency_cm-1": 107, "symmetry": "B2g", "kinetic_energy_and_motion": "Pt 97%"}, {"frequency_cm-1": 111, "symmetry": "B1g", "kinetic_energy_and_motion": "Y 77%"}, {"frequency_cm-1": 113, "symmetry": "Ag", "kinetic_energy_and_motion": "Y 94%"}, {"frequency_cm-1": 132, "symmetry": "B2g", "kinetic_energy_and_motion": "Y 52%, Ga 46%"}, {"frequency_cm-1": 133, "symmetry": "B3g", "kinetic_energy_and_motion": "Y 94%"}, {"frequency_cm-1": 143, "symmetry": "B2g", "kinetic_energy_and_motion": "Ga 72%, Y 24%"}, {"frequency_cm-1": 167, "symmetry": "B2g", "kinetic_energy_and_motion": "Y 83%, Ga 17%"}, {"frequency_cm-1": 180, "symmetry": "Ag", "kinetic_energy_and_motion": "Y 57%, Ga 41%"}, {"frequency_cm-1": 192, "symmetry": "Ag", "kinetic_energy_and_motion": "Ga 84%"}, {"frequency_cm-1": 195, "symmetry": "B3g", "kinetic_energy_and_motion": "Ga 79%, Pt 15%"}, {"frequency_cm-1": 211, "symmetry": "B1g", "kinetic_energy_and_motion": "Ga 72%, Y 19%"}, {"frequency_cm-1": 212, "symmetry": "B2g", "kinetic_energy_and_motion": "Ga 61%, Y 39%"}], "optical_modes_by_where_symmetry_allows_them": {"Raman": "6Ag + 3B1g + 6B2g + 3B3g", "infrared": "5B1u + 2B2u + 5B3u", "neither Raman nor infrared": "3Au"}}, "ground_state": {"method": "r²SCAN", "program": "dft", "energy_above_hull_meV_per_atom": 0, "magnetic_order": "none"}, "notes_on_the_results": {"notes": ["In r²SCAN the crystal has no gap, so any laser would be in resonance.", "A separate calculation of its harmonic spectrum, by frozen waves, found no imaginary mode at its own wavevectors.", "The remaining notes are on the crystal's structure and ground state.", "Learned potentials relaxed some other structures of this formula and put them higher, and DFT didn't calculate them, so one may still be lower."]}, "run_times": {"this_property": ["r²SCAN DFPT Γ-point phonons with their ground state (12 atoms, 400 k-points): 23 min on 16 vCPUs (AMD EPYC)."]}}